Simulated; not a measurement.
{"formula": "Mg2In3CrS8", "space_group": "R-3m", "property": "altermagnetism and spin splitting", "method": {"name": "r²SCAN", "program": "dft", "known_error": "Its classing of a given order agreed with a second analysis for all 137 antiferromagnets in our tests, so it is as sure as the calculated order and structure."}, "notes": ["In the calculated order, spins are opposed in all of the Cr–Cr pairs at 7.51 Å and in none at 7.55 Å. The real crystal's pattern can be another.", "The remaining notes are on the crystal's structure and ground state.", "r²SCAN can choose the wrong magnetic order, or give one to a crystal that really has none."], "caution": "The crystal's structure or ground state is in some doubt; see the notes after the results.", "values": {"is_altermagnet": false, "largest_spin_moment_within_a_sphere_μB": 2.82}, "structure": {"cell": {"a": 7.549, "c": 18.365}, "sites": [["Mg", "6c", 0, 0, 0.3749], ["In", "9d", 0.5, 0, 0.5], ["Cr", "3a", 0, 0, 0], ["S", "6c", 0, 0, 0.2427], ["S", "18h", 0.1518, 0.8482, 0.08]], "relaxed_in": "r²SCAN", "starting_structure": "a calculated one from the Materials Project"}, "ground_state": {"method": "r²SCAN", "program": "dft", "energy_above_hull_meV_per_atom": 18, "magnetic_order": "antiferromagnetic"}, "notes_on_the_results": {"notes": ["It isn't an altermagnet, since a translation takes one spin's atoms to the other's, which makes the two spins' bands the same at every k-point. None of the orders that were searched is one.", "The remaining notes are on the crystal's structure and ground state.", "Without a U, the gap in r²SCAN of a compound with moments on an open d shell can be several times too narrow."]}}